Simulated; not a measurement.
{"formula": "AgAu8Ga6", "space_group": "R-3", "property": "Mössbauer parameters", "of": {"nucleus": "197Au"}, "method": {"name": "r²SCAN", "program": "dft", "known_error": "Those of linear gold(I) were 11 to 38% too small, and those of square-planar gold(III) up to 1.9 mm/s off, most of all where the measured one is near zero."}, "notes": ["Spin–orbit coupling is left out, which can move the gradients at and beside Au. In our tests it moved some heavy elements' by next to nothing, and Bi's in Bi₂Se₃ by over half.", "Where the asymmetry is near 1, the signs and Vzz's axis say little.", "The line was fitted to shifts from −1.47 to +2.45 mm/s, so one outside that range may be further off."], "structure": {"cell": {"a": 7.626, "c": 16.738}, "sites": [["Ag", "3a", 0, 0, 0], ["Au", "6c", 0, 0, 0.3478], ["Au", "18f", 0.0127, 0.3543, 0.4079], ["Ga", "18f", 0.0042, 0.3501, 0.2287]], "relaxed_in": "r²SCAN", "starting_structure": "a calculated one from the Alexandria database"}, "values": {"sites": {"Au1": {"isomer_shift_mm_per_s": null, "quadrupole_splitting_mm_per_s": 1.12, "Vzz_1e21_V_per_m2": 10.6, "asymmetry": 0, "Vzz_axis": "along c"}, "Au2": {"isomer_shift_mm_per_s": null, "quadrupole_splitting_mm_per_s": 1.14, "Vzz_1e21_V_per_m2": 9.71, "asymmetry": 0.81, "Vzz_axis": "at 74° to its shortest bond (to Ga)"}}}, "ground_state": {"method": "r²SCAN", "program": "dft", "energy_above_hull_meV_per_atom": 43, "magnetic_order": "none"}, "notes_on_the_results": {"notes": ["The parameters are for atoms at rest. Velocities are for the γ ray of 77.3 keV. The splitting has the sign of eQVzz, for the ground level's tabulated quadrupole moment Q of +547 mb (Stone, IAEA, INDC(NDS)-0833, 2021). A site's number counts its element's sites in the structure's order.", "At Au1 the isomer shift comes out as +0.73 mm/s.", "At Au2 the isomer shift comes out as +3.85 mm/s.", "By Löwdin's projections in the DFT code, Au1's d orbitals hold 9.69 electrons, and dxy + dx²−y² − (dxz + dyz)/2 − dz² is −0.03, with z along the axis of Vzz; Au2's d orbitals hold 9.59 electrons, and dxy + dx²−y² − (dxz + dyz)/2 − dz² is −0.01, with z along the axis of Vzz. These counts move charge from anions to cations, so they compare only between sites with like neighbours, and to about 0.03 electron. A positive imbalance makes Vzz more positive, but uneven p orbitals, which aren't counted, often outweigh it.", "The isomer shift is against a source in Pt, from the density at the nucleus by a straight line that is fitted to the measured shifts of 12 sites. It misses those by nearly a fifth of their range, so the shift isn't given as a value."]}, "run_times": {"this_property": ["r²SCAN single point with electric field gradients (15 atoms, 9×9×9 k-mesh): 27 s on 16 vCPUs (Intel Xeon).", "r²SCAN single point with electric field gradients on a coarser k-mesh as a check (15 atoms, 324 k-points): 78 s on 4 vCPUs (Intel Xeon).", "r²SCAN single point (15 atoms, 324 k-points): 31 s on 16 vCPUs (Intel Xeon).", "Together these used 21 vCPU-minutes."]}}